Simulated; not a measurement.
{"formula": "LiAcOI2", "space_group": "P4/nmm", "property": "effective masses", "method": {"name": "r²SCAN+rVV10 without spin–orbit coupling or phonons, as the bare bands' conductivity masses, averaged over each edge's carriers at 300 K", "program": "The DFT code and BoltzTraP2 26.3.1", "known_error": "In our tests against HSE06 with spin–orbit coupling, r²SCAN's mean masses were 8% off for the electrons of 12 semiconductors and 13% off for the holes of nine, which were mostly too light."}, "notes": ["A carrier's mass is the harmonic mean over directions.", "The distance to the next band is the least at one k-point, among the states within 0.1 eV of the edge.", "Spin–orbit coupling on its heavy atoms can change the masses markedly.", "Values are capped at 50 mₑ. A heavier mass is only rough, and the interpolation's noise can make it far too light.", "Coordinates of k are in the reciprocal axes of the conventional cell.", "The remaining notes are on the crystal's structure and ground state.", "The gap in r²SCAN+rVV10 is typically 20 to 30% too narrow, by our tests.", "With spin–orbit coupling a gap in r²SCAN+rVV10 is usually too narrow, so it needn't be nearer the real one than the gap without."], "caution": "Some of these results are doubtful; see the notes after them.", "values": {"electron_mass_mₑ": 0.6, "electron_masses_by_direction_mₑ": {"in the ab plane": 0.4, "along c": "over 50"}, "electron_density_of_states_mass_mₑ": 1.1, "effective_density_of_conduction_states_at_300_K_per_cm3": 2.7e+19, "conduction_bottom_at": "Γ", "distance_to_the_next_conduction_band_eV": 0.35, "hole_mass_mₑ": 1.4, "hole_masses_by_direction_mₑ": {"in the ab plane": 0.92, "along c": "over 50"}, "hole_density_of_states_mass_mₑ": 6.9, "effective_density_of_valence_states_at_300_K_per_cm3": 4.6e+20, "valence_top_at": "near k = (0.29, 0, 0)", "distance_to_the_next_valence_band_eV": 0.0}, "structure": {"origin_choice": 2, "cell": {"a": 4.279, "c": 15.14}, "sites": [["Li", "2c", 0.25, 0.25, 0.4153], ["Ac", "2c", 0.25, 0.25, 0.9173], ["O", "2a", 0.75, 0.25, 0], ["I", "2c", 0.25, 0.25, 0.205], ["I", "2c", 0.25, 0.25, 0.6023]], "relaxed_in": "r²SCAN+rVV10", "starting_structure": "a calculated one from the Alexandria database"}, "ground_state": {"method": "r²SCAN+rVV10", "program": "dft", "energy_above_hull_meV_per_atom": 10, "magnetic_order": "none"}, "notes_on_the_results": {"notes": ["Electrons, whose edge lies at Γ: 0.40 mₑ in the ab plane and 4100 along c, with a harmonic mean of 0.60. Their density-of-states mass, with all bands and valleys, is 1.06 mₑ. At the edge's own wavevector, the next band lies 0.37 eV higher. Among the states within 0.1 eV of the edge, that vertical distance falls to about 0.35 eV.", "Holes, whose edge lies at a point near k = (0.29, 0, 0): 0.92 mₑ in the ab plane and 55 along c, with a harmonic mean of 1.36. Their density-of-states mass, with all bands and valleys, is 6.92 mₑ. At the edge's own wavevector, the next band lies 0.26 eV lower. Among the states within 0.1 eV of the edge, that vertical distance falls to zero.", "With spin–orbit coupling the valence top is at Γ, so the holes' masses may differ from these.", "The remaining notes are on the crystal's structure and ground state.", "The crystal's strongest bonds, judged by their lengths, formed layers before its relaxation, and now form a three-dimensional network."]}, "run_times": {"this_property": ["r²SCAN+rVV10 single point with band energies, 2 runs (10 atoms, 32 k-points): 24 s (bands at 1 k-point) and 39 s (bands at 30 k-points) on 4 vCPUs (Intel Xeon).", "r²SCAN+rVV10 single point with band energies, 5 runs (10 atoms, 32 k-points): from 18 s (bands at 118 k-points) to 41 s (bands at 251 k-points) on 16 vCPUs (Intel Xeon), summing to 2.8 min.", "BoltzTraP2, band interpolation and Boltzmann transport (10 atoms, 6 bands, 616 irreducible k-points): 17 s on 4 vCPUs (AMD EPYC).", "Together these used 50 vCPU-minutes."]}}